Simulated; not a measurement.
{"formula": "TlPuVCl6", "space_group": "P-31c", "property": "magnetic ground state among collinear orders", "method": {"name": "r²SCAN+U (U = 1 eV on Pu and 1 eV on V)", "program": "dft", "known_error": "On oxides and halides with a U in our tests, it told rightly whether a magnet has a net moment or is an antiferromagnet in 158 of 184, missed measured ordered moments by 0.3 μB on average, and gave an order to 10 of 11 that really have none."}, "notes": ["The moments are spins alone, and a site's is that within a sphere whose radius is about 0.4 of its atom's shortest bond.", "The values with spin–orbit coupling rest on a further run, with no atom moved and the spins started along c. All the others leave it out. A small change in an actinide's spin doesn't show that the coupling matters little.", "The moments on plutonium are the spins alone, without the orbital moment, which opposes the spin and is usually as large or larger. The real moments on plutonium, and their order, may be quite different, or they may vanish. With five 5f electrons plutonium's real moment is about 1 μB at most, and with six it is zero, so a larger spin here doesn't mean a larger real moment.", "In our tests on five chlorides and bromides, the gap in r²SCAN with a U was up to 1.5 eV too narrow."], "caution": "Some of these results are doubtful; see the notes after them.", "structure": {"cell": {"a": 6.823, "c": 13.94}, "sites": [["Tl", "2b", 0, 0, 0], ["Pu", "2c", "1/3", "2/3", 0.25], ["V", "2d", "2/3", "1/3", 0.25], ["Cl", "12i", 0.0253, 0.3777, 0.6446]], "relaxed_in": "r²SCAN+U (U = 1 eV on Pu and 1 eV on V)", "starting_structure": "a calculated one from the Alexandria database"}, "values": {"magnetic_order": "antiferromagnetic", "kind_of_order_is_decided_in_this_method": true, "net_moment_μB_per_formula_unit": 0.0, "site_moments_μB": {"Pu": [4.72, -4.72], "V": [2.5, -2.5]}, "with_spin_orbit": {"sizes_of_spin_moments_μB": {"Pu": 4.56, "V": 2.5}}, "without_it_on_the_same_k_points": {"sizes_of_spin_moments_μB": {"Pu": 4.72, "V": 2.5}}, "list_of_orders": [{"order": "the ground state's order (spins opposed in none of the Pu–V pairs at 3.93 Å, all at 3.95 Å and all at 6.96 Å)", "energy_meV_per_magnetic_atom": -1.8}, {"order": "spins opposed in none of the Pu–V pairs at 3.93 Å, all at 3.95 Å and half at 6.96 Å", "energy_meV_per_magnetic_atom": -1.8}, {"order": "spins opposed in none of the Pu–V pairs at 3.93 Å, all at 3.95 Å and none at 6.96 Å", "energy_meV_per_magnetic_atom": -1.8}, {"order": "spins opposed in none of the Pu–V pairs at 3.93 Å, half at 3.95 Å and none at 6.96 Å", "energy_meV_per_magnetic_atom": -1.3}, {"order": "parallel spins", "energy_meV_per_magnetic_atom": 0}, {"order": "spins opposed in all of the Pu–V pairs at 3.93 Å, all at 3.95 Å and half at 6.96 Å", "energy_meV_per_magnetic_atom": 0.2}, {"order": "Pu opposed to V (spins opposed in all of the Pu–V pairs at 3.93 Å, all at 3.95 Å and all at 6.96 Å)", "energy_meV_per_magnetic_atom": 0.3}]}, "ground_state": {"method": "r²SCAN+U", "program": "dft", "energy_above_hull_meV_per_atom": 38}, "notes_on_the_results": {"notes": ["By their coarse meshes of k-points, the list's energies can be several meV off.", "Spins are opposed in 2/3 of the Pu–V pairs at 3.94 Å. The spins form (102) layers 1.5 to 3.0 Å apart, two up and two down.", "This is the lowest state found from 19 collinear starts. The list's distances and energies, per Pu or V atom, are from rougher runs with fewer k-points, on the structure relaxed from parallel spins. With the two compared states relaxed and with the full k-points, this state lies 2.1 meV per Pu or V atom below parallel spins. The list leaves out further states, from −1.1 up.", "An order of the f orbitals shifts atoms by up to 0.02 Å, which is averaged out in the structure that is given.", "The electrons with a U may settle in several states, and this is the lowest that a search found in this cell. The orbitals with a U have less symmetry than the starting structure, and the atoms were free to follow. A run that starts from free atoms' orbitals, with high parallel spins, ends instead in another insulating state. That lies 13 meV per atom above the lowest state that a search of the orbitals finds, with both on a starting guess that a learned potential had relaxed and DFT hadn't.", "The ground state's band edges weren't searched for again with spin–orbit coupling, so its gap with that may be too wide."]}}